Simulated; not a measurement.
{"material": "Hf0.5Zr0.5O2 with N on 9.38% of the anion sites and compensating vacancies on 4.69% of the O sites, stress-free", "series": ["Hf0.5Zr0.5O2 with 2n N on anion sites and n anion vacancies, in a cell of 32 formula units, stress-free: the number n changes", "Fluorite oxides with 6 N on anion sites and 3 anion vacancies, in a cell of 32 formula units, stress-free: the host changes"], "method": "Plane-wave PAW DFT in our DFT code, with static nuclei, in a neutral periodic cell of 32 formula units, Hf16Zr16O55N6. Structures were searched with the learned potential PET-MAD, which also proposed the steps, and relaxed on r²SCAN+rVV10's forces at the k-point (¼, ¼, ¼). Values in r²SCAN, PBEsol and LDA are each relaxed again in that functional, on its own lattice, and HSE06's are single points on the r²SCAN+rVV10 structures. Energies, gaps and charges are taken on four k-points that include Γ, after a search for lower electronic states, which also tries spin in the main method, and in the others if the gap is narrow. A gap is between the last filled and the first empty level there, a defect's included. The smooth cutoff is centred at 570 eV, or 510 eV in HSE06. The cell's edges are free and its angles held, but for the monoclinic phase's own. The polar phase's long axis is a, its polar and spacer layers alternate along b, and its polar axis is c. Space groups are those of the pure oxides. Each phase was tested for a plateau by relaxing its atoms further, towards 0.001 eV/Å, and then its cell if they moved, and any fall of over 0.5 meV per formula unit was kept. The cations are in one fixed quasi-random arrangement. Coordinations are Hoppe's effective ones, with their weighted bond lengths. PET-MAD tried each compensating vacancy or guest anion on each site in turn, separately in each stress-free phase. With several such vacancies that reaches only a few of their arrangements, so a phase's lowest one may lie several to tens of meV per formula unit under the one that is given. The search for the tetragonal phase leans against forms in which Hf and Zr lose their eighth bond, and of two searches for a sevenfold phase, one that keeps it whole is preferred to one that half collapses. Two cells' levels are lined up by the mean electrostatic potential at their O atoms. There is no vibrational, surface or interface energy.", "known_errors": ["The checks against measurements give mean differences, for r²SCAN+rVV10 unless another method is named. Our marks were set beforehand. A value's is in brackets, and changes between compositions or stresses have to be within 50% of their size, with 80% going the right way.", "The polar phase's lattice constants, against measured ones of HfO2 with Ce, Y or Zr and of ZrO2: 0.6% off on 16 values (mark 1%). This met our marks.", "The HSE06 gap, against a film of Hf0.5Zr0.5O2: 6% too high on 1 value (mark 10%). This met our marks.", "The tetragonal phase's energy over the monoclinic's at 0 K, against the heats of that change in hot HfO2 and ZrO2: 28% too high on 2 values (mark 30%); the change is 98% off. This missed our marks.", "Whether the dopants with which one lab found a high remanent polarisation (Y, La, Sr, Ba, Nd, Sm and Er) favour polar over monoclinic HfO2, at 6.25%, more than those with a low one (Al, Ga, In, Mg, Co and Ni): 42 of 42 pairs go the right way. This met our marks. The order within either group wasn't tested.", "Which way HfO2's phases move with more Y, Sr, Ba, Mg or Ce, against experiment: 5 of 6 go the right way. This met our marks. The wrong one is Mg's.", "Other dopants weren't checked, nor the effects of vacancies or strain.", "VASP's r²SCAN+rVV10 differs by 6% on 23 energies (of 36 meV per formula unit on average).", "In undoped crystals, on 33 energies (of 47 meV per formula unit on average), the differences from the RPA are 6% for r²SCAN+rVV10, 33% for r²SCAN, 13% for PBEsol, 35% for LDA and 50% for HSE06.", "A doped cell's stress-free phases are searched twice, the second time harder. So a lower form may remain.", "Another quasi-random arrangement of the dopants changed 84 energies between phases by 24% on average, and 28 meV per formula unit at most."], "doubts": ["Some of these results are doubtful; see the notes after them."], "energy_over_the_polar_phase_meV_per_formula_unit": {"monoclinic (P2₁/c)": {"r²SCAN+rVV10": -58.3, "r²SCAN": -74.9, "PBEsol": -71.0, "LDA": -58.4, "HSE06": -87.5, "methods_agree_on_the_sign": "yes"}, "antipolar orthorhombic (Pbca)": {"r²SCAN+rVV10": -22.0, "r²SCAN": -19.9, "PBEsol": -16.4, "LDA": -17.2, "HSE06": -17.9, "methods_agree_on_the_sign": "yes"}, "tetragonal (P4₂/nmc)": {"r²SCAN+rVV10": -51.6, "r²SCAN": -44.0, "PBEsol": -45.8, "LDA": -61.8, "HSE06": -46.0, "methods_agree_on_the_sign": "yes"}}, "lowest_of_these": {"r²SCAN+rVV10": "monoclinic", "r²SCAN": "monoclinic", "PBEsol": "monoclinic", "LDA": "tetragonal", "HSE06": "monoclinic"}, "changes": {"from": "Hf0.5Zr0.5O2, stress-free", "the monoclinic (P2₁/c) phase's energy over the polar phase's, in meV per formula unit": {"r²SCAN+rVV10": -19.4, "r²SCAN": -19.2, "PBEsol": -14.6, "LDA": -14.2, "HSE06": -21.9, "methods_agree_on_the_sign": "yes"}, "the antipolar orthorhombic (Pbca) phase's energy over the polar phase's, in meV per formula unit": {"r²SCAN+rVV10": -5.2, "r²SCAN": -6.9, "PBEsol": -2.4, "LDA": -1.3, "HSE06": -7.4, "methods_agree_on_the_sign": "too close to tell"}, "the tetragonal (P4₂/nmc) phase's energy over the polar phase's, in meV per formula unit": {"r²SCAN+rVV10": -105.5, "r²SCAN": -100.4, "PBEsol": -96.3, "LDA": -101.0, "HSE06": -100.2, "methods_agree_on_the_sign": "yes"}, "the polar phase's gap, in eV": {"r²SCAN+rVV10": -1.09, "r²SCAN": -1.06, "PBEsol": -0.95, "LDA": -0.98, "HSE06": -1.29, "methods_agree_on_the_sign": "yes"}, "the polar phase's last filled and first empty levels, in eV": {"HSE06": [0.74, -0.55]}}, "phases": {"polar orthorhombic (Pca2₁)": {"search": "PET-MAD relaxed 979 starts, of which 343 kept this phase, and r²SCAN+rVV10 refined 18.", "r²SCAN+rVV10": {"a_b_c_A": [5.215, 5.076, 5.082], "volume_per_cation_site_A3": 33.63, "by_element": {"Hf": {"coordination": 6.6, "bond_A": 2.134, "bader_charge_e": 2.69}, "Zr": {"coordination": 6.4, "bond_A": 2.141, "bader_charge_e": 2.63}, "O": {"coordination": 3.4, "bond_A": 2.137, "bader_charge_e": -1.36}, "N": {"coordination": 3.8, "bond_A": 2.146, "bader_charge_e": -1.74}}, "mean_anion_shifts_from_fluorite_A": {"tetragonal_along_a": 0.287, "polar_along_c": 0.216, "antipolar_along_c": 0.21}, "rms_shift_from_the_pure_phase_A": 0.23}, "r²SCAN": {"a_b_c_A": [5.23, 5.086, 5.095]}, "PBEsol": {"a_b_c_A": [5.206, 5.069, 5.074]}, "LDA": {"a_b_c_A": [5.159, 5.033, 5.035]}, "gap_eV": {"r²SCAN+rVV10": 3.49, "r²SCAN": 3.52, "PBEsol": 3.08, "LDA": 3.07, "HSE06": 4.43}, "lowest_sites_found": [{"what": "N", "bonded_sites": ["Hf", "Hf", "Zr"], "nearest_vacancy_A": 3.0}, {"what": "anion vacancy", "bonded_sites": ["Zr", "Zr", "Zr"], "nearest_vacancy_A": 3.0}, {"what": "N", "bonded_sites": ["Zr", "Zr", "Zr", "Zr"], "nearest_vacancy_A": 2.5}, {"what": "N", "bonded_sites": ["Hf", "Zr", "Zr", "Zr"], "nearest_vacancy_A": 2.5}, {"what": "anion vacancy", "bonded_sites": ["Hf", "Zr", "Zr"], "nearest_vacancy_A": 3.0}, {"what": "N", "bonded_sites": ["Hf", "Hf", "Zr", "Zr"], "nearest_vacancy_A": 4.2}, {"what": "anion vacancy", "bonded_sites": ["Hf", "Hf", "Zr", "Zr"], "nearest_vacancy_A": 4.8}, {"what": "N", "bonded_sites": ["Hf", "Hf", "Zr", "Zr"], "nearest_vacancy_A": 2.5}, {"what": "N", "bonded_sites": ["Hf", "Hf", "Hf", "Hf"], "nearest_vacancy_A": 2.5}]}, "monoclinic (P2₁/c)": {"search": "PET-MAD relaxed 451 starts, of which 451 kept this phase, and r²SCAN+rVV10 refined 18.", "r²SCAN+rVV10": {"a_b_c_A": [5.3, 5.157, 5.17], "angles_deg": [90.0, 90.0, 99.3], "volume_per_cation_site_A3": 34.86, "by_element": {"Hf": {"coordination": 6.5, "bond_A": 2.127, "bader_charge_e": 2.69}, "Zr": {"coordination": 6.4, "bond_A": 2.139, "bader_charge_e": 2.62}, "O": {"coordination": 3.4, "bond_A": 2.134, "bader_charge_e": -1.36}, "N": {"coordination": 3.7, "bond_A": 2.129, "bader_charge_e": -1.74}}}, "r²SCAN": {"a_b_c_A": [5.317, 5.172, 5.179], "angles_deg": [90.0, 90.0, 99.5]}, "PBEsol": {"a_b_c_A": [5.291, 5.154, 5.166], "angles_deg": [90.0, 90.0, 99.7]}, "LDA": {"a_b_c_A": [5.246, 5.112, 5.128], "angles_deg": [90.0, 90.0, 99.6]}, "gap_eV": {"r²SCAN+rVV10": 3.75, "r²SCAN": 3.75, "PBEsol": 3.33, "LDA": 3.32, "HSE06": 4.65}, "last_filled_and_first_empty_levels'_shifts_from_the_polar_phase_eV": {"HSE06": [-0.03, 0.2]}, "lowest_sites_found": [{"what": "N", "bonded_sites": ["Hf", "Hf", "Zr", "Zr"], "nearest_vacancy_A": 2.5}, {"what": "anion vacancy", "bonded_sites": ["Hf", "Zr", "Zr"], "nearest_vacancy_A": 2.8}, {"what": "N", "bonded_sites": ["Hf", "Zr", "Zr", "Zr"], "nearest_vacancy_A": 3.0}, {"what": "N", "bonded_sites": ["Hf", "Zr", "Zr", "Zr"], "nearest_vacancy_A": 3.0}, {"what": "anion vacancy", "bonded_sites": ["Hf", "Zr", "Zr"], "nearest_vacancy_A": 2.8}, {"what": "N", "bonded_sites": ["Hf", "Hf", "Zr"], "nearest_vacancy_A": 2.6}, {"what": "N", "bonded_sites": ["Hf", "Hf", "Zr", "Zr"], "nearest_vacancy_A": 2.5}, {"what": "anion vacancy", "bonded_sites": ["Zr", "Zr", "Zr"], "nearest_vacancy_A": 4.8}, {"what": "N", "bonded_sites": ["Hf", "Zr", "Zr", "Zr"], "nearest_vacancy_A": 4.2}]}, "antipolar orthorhombic (Pbca)": {"search": "PET-MAD relaxed 531 starts, of which 461 kept this phase, and r²SCAN+rVV10 refined 18.", "r²SCAN+rVV10": {"a_b_c_A": [5.189, 5.045, 5.12], "volume_per_cation_site_A3": 33.51, "by_element": {"Hf": {"coordination": 6.6, "bond_A": 2.132, "bader_charge_e": 2.7}, "Zr": {"coordination": 6.4, "bond_A": 2.146, "bader_charge_e": 2.63}, "O": {"coordination": 3.4, "bond_A": 2.137, "bader_charge_e": -1.36}, "N": {"coordination": 3.8, "bond_A": 2.161, "bader_charge_e": -1.77}}}, "r²SCAN": {"a_b_c_A": [5.201, 5.058, 5.132]}, "PBEsol": {"a_b_c_A": [5.18, 5.038, 5.112]}, "LDA": {"a_b_c_A": [5.138, 5.001, 5.072]}, "gap_eV": {"r²SCAN+rVV10": 3.59, "r²SCAN": 3.62, "PBEsol": 3.16, "LDA": 3.15, "HSE06": 4.53}, "last_filled_and_first_empty_levels'_shifts_from_the_polar_phase_eV": {"HSE06": [-0.16, -0.06]}, "lowest_sites_found": [{"what": "N", "bonded_sites": ["Hf", "Hf", "Zr", "Zr"], "nearest_vacancy_A": 2.8}, {"what": "anion vacancy", "bonded_sites": ["Zr", "Zr", "Zr"], "nearest_vacancy_A": 2.9}, {"what": "N", "bonded_sites": ["Zr", "Zr", "Zr", "Zr"], "nearest_vacancy_A": 2.5}, {"what": "N", "bonded_sites": ["Hf", "Hf", "Zr"], "nearest_vacancy_A": 2.7}, {"what": "N", "bonded_sites": ["Hf", "Hf", "Zr", "Zr"], "nearest_vacancy_A": 2.6}, {"what": "anion vacancy", "bonded_sites": ["Hf", "Zr", "Zr", "Zr"], "nearest_vacancy_A": 2.9}, {"what": "N", "bonded_sites": ["Hf", "Zr", "Zr"], "nearest_vacancy_A": 2.7}, {"what": "N", "bonded_sites": ["Hf", "Zr", "Zr", "Zr"], "nearest_vacancy_A": 2.5}, {"what": "anion vacancy", "bonded_sites": ["Hf", "Hf", "Zr"], "nearest_vacancy_A": 5.2}]}, "tetragonal (P4₂/nmc)": {"search": "PET-MAD relaxed 451 starts, of which 450 kept this phase, and r²SCAN+rVV10 refined 18.", "r²SCAN+rVV10": {"a_b_c_A": [5.133, 5.071, 5.078], "volume_per_cation_site_A3": 33.05, "by_element": {"Hf": {"coordination": 6.7, "bond_A": 2.148, "bader_charge_e": 2.7}, "Zr": {"coordination": 6.8, "bond_A": 2.163, "bader_charge_e": 2.66}, "N": {"coordination": 3.9, "bond_A": 2.169, "bader_charge_e": -1.79}, "O": {"coordination": 3.5, "bond_A": 2.154, "bader_charge_e": -1.36}}, "rms_shift_from_the_pure_phase_A": 0.22, "share_of_Hf_and_Zr_with_eight_bonds_of_those_that_vacancies_allow": 0.85}, "r²SCAN": {"a_b_c_A": [5.153, 5.083, 5.091]}, "PBEsol": {"a_b_c_A": [5.12, 5.063, 5.071]}, "LDA": {"a_b_c_A": [5.067, 5.022, 5.03]}, "gap_eV": {"r²SCAN+rVV10": 3.91, "r²SCAN": 3.91, "PBEsol": 3.46, "LDA": 3.45, "HSE06": 4.89}, "last_filled_and_first_empty_levels'_shifts_from_the_polar_phase_eV": {"HSE06": [-0.1, 0.36]}, "lowest_sites_found": [{"what": "N", "bonded_sites": ["Hf", "Zr", "Zr", "Zr"], "nearest_vacancy_A": 2.6}, {"what": "anion vacancy", "bonded_sites": ["Hf", "Hf", "Hf", "Zr"], "nearest_vacancy_A": 5.7}, {"what": "N", "bonded_sites": ["Hf", "Zr", "Zr", "Zr"], "nearest_vacancy_A": 2.6}, {"what": "anion vacancy", "bonded_sites": ["Hf", "Hf", "Zr", "Zr"], "nearest_vacancy_A": 3.2}, {"what": "N", "bonded_sites": ["Hf", "Hf", "Zr", "Zr"], "nearest_vacancy_A": 2.6}, {"what": "N", "bonded_sites": ["Hf", "Hf", "Zr", "Zr"], "nearest_vacancy_A": 2.6}, {"what": "anion vacancy", "bonded_sites": ["Hf", "Hf", "Zr", "Zr"], "nearest_vacancy_A": 3.2}, {"what": "N", "bonded_sites": ["Hf", "Hf", "Hf", "Hf"], "nearest_vacancy_A": 2.6}, {"what": "N", "bonded_sites": ["Hf", "Hf", "Hf", "Zr"], "nearest_vacancy_A": 2.6}]}, "non-polar orthorhombic (Pbcn)": {"search": "PET-MAD relaxed 1227 starts, of which 0 kept this phase, and r²SCAN+rVV10 refined 2.", "not_found": "In r²SCAN+rVV10 it relaxed to a structure nearer to the polar phase. It ended 0.17 Å rms from the pure polar phase, with 0 atoms over 0.7 Å from its sites, and 18% of the way to the tetragonal phase. That end lies at +24.8 meV per formula unit from the polar phase."}}, "r²SCAN+rVV10_structure_of_the_polar_phase": {"cell_A": [[10.43, 0.0, 0.0], [0.0, 10.152, 0.0], [0.0, 0.0, 10.164]], "fractional_positions": {"Hf": "0.0236 0.0032 0.9913; 0.0137 0.0060 0.4967; 0.9811 0.2393 0.7476; 0.0180 0.5087 0.4994; 0.9802 0.7459 0.2485; 0.2603 0.2454 0.4901; 0.2684 0.7430 0.4967; 0.5042 0.2349 0.2618; 0.4821 0.2415 0.7491; 0.5134 0.5101 0.9916; 0.5083 0.5085 0.4974; 0.4820 0.7404 0.2443; 0.7381 0.0101 0.7599; 0.7658 0.2493 0.9954; 0.7624 0.2323 0.4996; 0.7622 0.7433 0.9962", "Zr": "0.9998 0.2595 0.2828; 0.0095 0.5176 0.9980; 0.9888 0.7377 0.7536; 0.2351 0.0092 0.2488; 0.2344 0.0128 0.7413; 0.2608 0.2330 0.0023; 0.2290 0.5217 0.2507; 0.2459 0.5191 0.7319; 0.2617 0.7367 0.9936; 0.5116 0.0103 0.0040; 0.5069 0.9992 0.5119; 0.4843 0.7406 0.7470; 0.7342 0.9952 0.2703; 0.7311 0.5040 0.2477; 0.7357 0.5048 0.7450; 0.7672 0.7366 0.5054", "O": "0.1133 0.1428 0.1261; 0.1229 0.1327 0.3783; 0.1300 0.1450 0.6202; 0.1237 0.1519 0.8716; 0.1678 0.4007 0.0865; 0.0760 0.4040 0.6669; 0.1223 0.6494 0.1314; 0.1161 0.6458 0.3740; 0.1311 0.6485 0.6175; 0.0614 0.9117 0.1744; 0.1794 0.9069 0.4258; 0.0653 0.9097 0.6785; 0.1801 0.9087 0.9193; 0.3673 0.1073 0.3812; 0.3819 0.1144 0.6252; 0.3682 0.1036 0.8719; 0.4097 0.3571 0.3938; 0.3208 0.3444 0.6596; 0.4015 0.3568 0.9160; 0.3818 0.6005 0.1196; 0.3638 0.6119 0.3670; 0.3702 0.6088 0.8718; 0.3132 0.8390 0.1759; 0.4325 0.8408 0.4189; 0.3233 0.8540 0.6647; 0.4274 0.8427 0.9294; 0.6637 0.1397 0.1364; 0.6121 0.1300 0.3886; 0.6326 0.1426 0.6349; 0.6105 0.1507 0.8848; 0.5660 0.3970 0.1590; 0.6648 0.3860 0.4046; 0.5676 0.4027 0.6660; 0.6741 0.4057 0.9178; 0.6308 0.6404 0.1225; 0.6132 0.6354 0.3709; 0.6348 0.6368 0.6212; 0.6157 0.6431 0.8728; 0.5608 0.9102 0.1812; 0.6777 0.9003 0.4385; 0.5689 0.9103 0.6854; 0.6776 0.9081 0.9302; 0.8806 0.1014 0.6254; 0.8504 0.3447 0.1635; 0.9105 0.3532 0.4394; 0.8159 0.3361 0.6775; 0.9397 0.3539 0.9124; 0.8797 0.6086 0.1261; 0.8639 0.6035 0.3735; 0.8854 0.6028 0.6260; 0.8588 0.6088 0.8744; 0.8158 0.8441 0.1730; 0.9282 0.8405 0.4248; 0.8159 0.8390 0.6835; 0.9343 0.8335 0.9345", "N": "0.1468 0.3864 0.3772; 0.1222 0.6223 0.8739; 0.3806 0.1385 0.1307; 0.3836 0.6121 0.6177; 0.8741 0.1137 0.3589; 0.8700 0.1065 0.8970"}}, "notes_on_the_results": {"doubts": ["Of two searches for the stress-free polar phase, before any neutral vacancy was added, the less distorted cell was kept, which lay 23% of the way to another phase or variant. The other, at 37%, was 21 meV per formula unit lower in r²SCAN+rVV10."]}, "run_times": ["one phase's search with PET-MAD, and its r²SCAN+rVV10 relaxations in our DFT code, 10 runs (93 atoms): 1,336 to 17,718 s each on 8 vCPUs (AMD EPYC).", "tighter r²SCAN+rVV10 relaxations of the phases in our DFT code, 4 runs (93 atoms): 59 to 81 s each on 8 vCPUs (AMD EPYC, Intel Xeon).", "r²SCAN+rVV10 single points in our DFT code, with a search for lower electronic states and Bader charges (93 atoms): 765 s on 16 vCPUs (AMD EPYC).", "the phases, bands and saddle relaxed again in r²SCAN, in our DFT code, with steps from PET-MAD (93 atoms): 285 s on 8 vCPUs (AMD EPYC).", "tighter r²SCAN relaxations of the phases in our DFT code (93 atoms): 200 s on 8 vCPUs (AMD EPYC).", "r²SCAN single points in our DFT code, with a search for lower electronic states (93 atoms): 136 s on 16 vCPUs (AMD EPYC).", "the phases, bands and saddle relaxed again in PBEsol, in our DFT code, with steps from PET-MAD (93 atoms): 285 s on 8 vCPUs (AMD EPYC).", "tighter PBEsol relaxations of the phases in our DFT code (93 atoms): 390 s on 8 vCPUs (AMD EPYC).", "PBEsol single points in our DFT code, with a search for lower electronic states (93 atoms): 72 s on 16 vCPUs (AMD EPYC).", "the phases, bands and saddle relaxed again in LDA, in our DFT code, with steps from PET-MAD (93 atoms): 215 s on 8 vCPUs (AMD EPYC).", "tighter LDA relaxations of the phases in our DFT code (93 atoms): 196 s on 8 vCPUs (AMD EPYC).", "LDA single points in our DFT code, with a search for lower electronic states (93 atoms): 35 s on 16 vCPUs (AMD EPYC).", "HSE06 single points in our DFT code, with a search for lower electronic states (93 atoms): 41 s on one H200."]}